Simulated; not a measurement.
{"series": "The ions of TaOClₙ, in the gas", "what_changes": "the number of Cl ligands, n", "about": "These values are gathered from the members' own records, and the series may have further members that aren't given here. A pair of members is compared in the methods that have both. The methods disagree on it if two put it in opposite orders, each by more than any stated margin, and it's otherwise too close to tell if one is within that margin. Signs are counted likewise. A percentage is null where the mean size is within the margin. Agreement between methods doesn't show that they're right.", "quantities": [{"quantity": "the vertical ionisation energy, in eV", "methods_and_checks": ["Single points in PySCF, in a triple-zeta basis with diffuse functions (quadruple zeta for CCSD(T)), on ωB97X-D3(BJ) structures, with a shared spin–orbit shift and, unless the value is vertical, zero-point energy. A member may never have been made. The check that follows covers only the members that are marked as within it. On 24 measured vertical ionisation energies of transition metals' compounds (d⁰ and d¹⁰ halides and oxides, metallocenes and two carbonyls), ωB97M-V is off by a mean of 0.22 eV (2.3%), which passes the limit of 5% that was set beforehand, as do its trends."], "members": [{"member": "TaO", "ωB97M-V": 8.11, "PBE0-D3(BJ)": 7.82, "r²SCAN-D4": 7.79, "B2GP-PLYP-D3(BJ)": 7.88, "CCSD(T)": 7.99}, {"member": "TaOCl", "note": "The methods disagree on the spin of TaOCl: the triplet is lower in PBE0-D3(BJ), by up to 0.03 eV. The relaxed TaOCl is taken as the singlet in every method. In ωB97M-V, TaOCl is a mixture of spins (⟨S²⟩ is 0.64, against 0.00 for a pure singlet), and no energy is corrected for that. Its own record has more doubts.", "ωB97M-V": 8.07, "PBE0-D3(BJ)": 8.0, "r²SCAN-D4": 7.98, "B2GP-PLYP-D3(BJ)": 7.88, "CCSD(T)": 7.95}, {"member": "TaOCl2", "ωB97M-V": 9.17, "PBE0-D3(BJ)": 9.17, "r²SCAN-D4": 9.18, "B2GP-PLYP-D3(BJ)": 9.05, "CCSD(T)": 9.1}, {"member": "TaOCl3", "ωB97M-V": 11.97, "PBE0-D3(BJ)": 11.6, "r²SCAN-D4": 11.33, "B2GP-PLYP-D3(BJ)": 12.26, "CCSD(T)": 12.09}], "agreement": {"margin": 0.05, "all methods": {"on_each_member's_sign": {"agree": 4, "disagree": 0}, "on_each_pair's_order": {"agree": 5, "disagree": 0, "too_close_to_tell": 1}}, "PBE0-D3(BJ) against ωB97M-V": {"on_each_member's_sign": {"agree": 4, "disagree": 0}, "on_each_pair's_order": {"agree": 5, "disagree": 0, "too_close_to_tell": 1}, "mean_difference": -0.183, "mean_absolute_difference_as_percent_of_the_mean_size": 2.0, "mean_absolute_difference_in_changes_between_members_as_percent_of_their_mean_size": 10.4}, "r²SCAN-D4 against ωB97M-V": {"on_each_member's_sign": {"agree": 4, "disagree": 0}, "on_each_pair's_order": {"agree": 5, "disagree": 0, "too_close_to_tell": 1}, "mean_difference": -0.26, "mean_absolute_difference_as_percent_of_the_mean_size": 2.8, "mean_absolute_difference_in_changes_between_members_as_percent_of_their_mean_size": 17.1}, "B2GP-PLYP-D3(BJ) against ωB97M-V": {"on_each_member's_sign": {"agree": 4, "disagree": 0}, "on_each_pair's_order": {"agree": 5, "disagree": 0, "too_close_to_tell": 1}, "mean_difference": -0.0625, "mean_absolute_difference_as_percent_of_the_mean_size": 2.2, "mean_absolute_difference_in_changes_between_members_as_percent_of_their_mean_size": 12.8}, "CCSD(T) against ωB97M-V": {"on_each_member's_sign": {"agree": 4, "disagree": 0}, "on_each_pair's_order": {"agree": 5, "disagree": 0, "too_close_to_tell": 1}, "mean_difference": -0.0475, "mean_absolute_difference_as_percent_of_the_mean_size": 1.2, "mean_absolute_difference_in_changes_between_members_as_percent_of_their_mean_size": 6.0}}}, {"quantity": "the adiabatic ionisation energy, in eV", "methods_and_checks": ["Single points in PySCF, in a triple-zeta basis with diffuse functions (quadruple zeta for CCSD(T)), on ωB97X-D3(BJ) structures, with a shared spin–orbit shift and, unless the value is vertical, zero-point energy. A member may never have been made. Each ion has the lowest form that any start reached. Other isomers weren't searched for, and may lie lower. The check that follows covers only the members that are marked as within it. On 23 measured adiabatic ionisation energies of transition metals' compounds (small oxides, carbonyls, Cp compounds and three monofluorides), ωB97M-V is off by a mean of 0.22 eV (2.9%), which passes the limit of 5% that was set beforehand, as do its trends."], "members": [{"member": "TaO", "ωB97M-V": 8.08, "PBE0-D3(BJ)": 7.8, "r²SCAN-D4": 7.77, "B2GP-PLYP-D3(BJ)": 7.89, "CCSD(T)": 8.0}, {"member": "TaOCl", "note": "The methods disagree on the spin of TaOCl: the triplet is lower in PBE0-D3(BJ), by up to 0.03 eV. The relaxed TaOCl is taken as the singlet in every method. In ωB97M-V, TaOCl is a mixture of spins (⟨S²⟩ is 0.64, against 0.00 for a pure singlet), and no energy is corrected for that. Its own record has more doubts.", "ωB97M-V": 7.93, "PBE0-D3(BJ)": 7.83, "r²SCAN-D4": 7.83, "B2GP-PLYP-D3(BJ)": 7.76, "CCSD(T)": 7.85}, {"member": "TaOCl2", "ωB97M-V": 8.73, "PBE0-D3(BJ)": 8.65, "r²SCAN-D4": 8.64, "B2GP-PLYP-D3(BJ)": 8.59, "CCSD(T)": 8.68}, {"member": "TaOCl3", "ωB97M-V": 11.36, "PBE0-D3(BJ)": 11.19, "r²SCAN-D4": 11.12, "B2GP-PLYP-D3(BJ)": 11.57, "CCSD(T)": 11.57}], "agreement": {"margin": 0.05, "all methods": {"on_each_member's_sign": {"agree": 4, "disagree": 0}, "on_each_pair's_order": {"agree": 5, "disagree": 1}}, "PBE0-D3(BJ) against ωB97M-V": {"on_each_member's_sign": {"agree": 4, "disagree": 0}, "on_each_pair's_order": {"agree": 5, "disagree": 0, "too_close_to_tell": 1}, "mean_difference": -0.157, "mean_absolute_difference_as_percent_of_the_mean_size": 1.7, "mean_absolute_difference_in_changes_between_members_as_percent_of_their_mean_size": 6.1}, "r²SCAN-D4 against ωB97M-V": {"on_each_member's_sign": {"agree": 4, "disagree": 0}, "on_each_pair's_order": {"agree": 5, "disagree": 1}, "mean_difference": -0.185, "mean_absolute_difference_as_percent_of_the_mean_size": 2.0, "mean_absolute_difference_in_changes_between_members_as_percent_of_their_mean_size": 7.3}, "B2GP-PLYP-D3(BJ) against ωB97M-V": {"on_each_member's_sign": {"agree": 4, "disagree": 0}, "on_each_pair's_order": {"agree": 6, "disagree": 0}, "mean_difference": -0.0725, "mean_absolute_difference_as_percent_of_the_mean_size": 2.0, "mean_absolute_difference_in_changes_between_members_as_percent_of_their_mean_size": 11.2}, "CCSD(T) against ωB97M-V": {"on_each_member's_sign": {"agree": 4, "disagree": 0}, "on_each_pair's_order": {"agree": 6, "disagree": 0}, "mean_difference": 0.0, "mean_absolute_difference_as_percent_of_the_mean_size": 1.2, "mean_absolute_difference_in_changes_between_members_as_percent_of_their_mean_size": 8.2}}}, {"quantity": "the adiabatic electron affinity, in eV"}, {"quantity": "the peak of the total cross section for ionisation by electrons, in Å²", "methods_and_checks": ["The binary-encounter-Bethe (BEB) model, on PySCF's Hartree–Fock orbitals with its threshold moved to DFT's ionisation energy, or on G₀W₀'s levels from ωB97X-D3(BJ). Both have core potentials beyond Ne. On 1 measured peak cross section of a transition metal's compound, BEB on Hartree–Fock's levels is off by 0.30 Å² (2.0%), but that is too few to judge."], "members": [{"member": "TaO", "BEB on Hartree–Fock's levels": 6.6, "BEB on G₀W₀'s levels": 7.53}, {"member": "TaOCl", "note": "The methods disagree on the spin of TaOCl: the triplet is lower in PBE0-D3(BJ), by up to 0.03 eV. The relaxed TaOCl is taken as the singlet in every method. In ωB97M-V, TaOCl is a mixture of spins (⟨S²⟩ is 0.64, against 0.00 for a pure singlet), and no energy is corrected for that. Its own record has more doubts.", "BEB on Hartree–Fock's levels": 9.14, "BEB on G₀W₀'s levels": 10.1}, {"member": "TaOCl2", "BEB on Hartree–Fock's levels": 10.9, "BEB on G₀W₀'s levels": 12.5}, {"member": "TaOCl3", "BEB on Hartree–Fock's levels": 13.3, "BEB on G₀W₀'s levels": 15.1}], "agreement": {"BEB on G₀W₀'s levels against BEB on Hartree–Fock's levels": {"on_each_member's_sign": {"agree": 4, "disagree": 0}, "on_each_pair's_order": {"agree": 6, "disagree": 0}, "mean_difference": 1.32, "mean_absolute_difference_as_percent_of_the_mean_size": 13.2, "mean_absolute_difference_in_changes_between_members_as_percent_of_their_mean_size": 14.9}}}, {"quantity": "the mean static electronic polarisability, in Å³", "methods_and_checks": ["ωB97M-V without its VV10 term, in PySCF, with all electrons in x2c-TZVPPall and diffuse functions. The polarisability is the electronic part alone, from the dipole in small static fields. The check that follows covers only the members that are marked as within it. On 16 measured polarisabilities (of hydrides, halides, three metallocenes and OsO4), ωB97M-V is off by a mean of 0.31 Å³ (3.6%), which passes the limit of 6% that was set beforehand, as do its trends."], "members": [{"member": "TaO", "ωB97M-V": 10.7}, {"member": "TaOCl", "note": "The methods disagree on the spin of TaOCl: the triplet is lower in PBE0-D3(BJ), by up to 0.03 eV. The relaxed TaOCl is taken as the singlet in every method. In ωB97M-V, TaOCl is a mixture of spins (⟨S²⟩ is 0.64, against 0.00 for a pure singlet), and no energy is corrected for that. Its own record has more doubts.", "ωB97M-V": 10.9}, {"member": "TaOCl2", "ωB97M-V": 10.4}, {"member": "TaOCl3", "ωB97M-V": 12.2}]}]}